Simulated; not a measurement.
{"formula": "ZrS3", "space_group": "P2_1/m", "property": "the optical frequencies, with the atoms that move in each", "method": {"name": "lattice dynamics at Γ, starting from the crystal as relaxed in revPBE+D3", "program": "our DFT code", "run_in": "revPBE+D3", "as_run": ["Our DFT code calculated the vibrations at Γ by perturbation theory in revPBE+D3, for the relaxed crystal."], "in_general": "The harmonic frequencies at the zone centre of the primitive cell are calculated in the ground state's own method and magnetic order, for a metal or an insulator. They leave out the longitudinal shift, anharmonicity and the rest of the zone, so they can't show that a crystal is stable. Against 15 or more crystals' measurements, r²SCAN's and HSE06's highest frequency was typically 2 or 3% off, more if soft. Our DFT code gives the force constants, or VASP the forces on displaced atoms, from which our own scripts take them. The scripts impose the crystal's symmetry and the acoustic sum rule, and find the modes."}, "notes": ["Our DFT code calculated the vibrations at Γ by perturbation theory in revPBE+D3, for the relaxed crystal."], "values": {"lowest_optical_vibration_at_Γ_in_cm⁻¹": 85, "highest_vibration_at_Γ_without_the_longitudinal_shift_in_cm⁻¹": 512}, "structure": {"cell": {"a": 5.044, "b": 3.588, "c": 8.716, "beta": 97.14}, "sites": [["Zr", "2e", 0.2161, 0.25, 0.3406], ["S", "2e", 0.0354, 0.25, 0.8349], ["S", "2e", 0.6238, 0.25, 0.844], ["S", "2e", 0.7371, 0.25, 0.4425]], "relaxed_in": "revPBE+D3", "starting_structure": "a calculated one from the Materials Project"}, "notes_on_the_results": {"notes": ["Optical vibrations at Γ in cm⁻¹, each with the element that has the largest share of its kinetic energy: 85 (79% S), 100 (89% S), 101 (56% Zr), 121 (51% S), 143 (100% S), 149 (100% S), 159 (55% Zr), 218 (99% S), 227 (97% S), 249 (51% Zr), 249 (99% S), 250 (59% S), 275 (77% S), 276 (79% S), 286 (81% S), 320 (60% S), 322 (80% S), 347 (87% S), 350 (73% S), 507 (99% S), 512 (98% S). In a polar crystal these are the transverse frequencies.", "Each element's frequency in cm⁻¹, if one of its atoms moved in every primitive cell, all in step, with the other atoms held, as a root mean square over sites and directions: Zr 206 and S 273. That leaves out the forces between an atom and its own copies, the nearest 3.6 Å away, so an atom that moved alone could be far faster. The root mean square of all the frequencies at Γ, with the three acoustic ones as zero, is 258 cm⁻¹."]}, "run_times": {"this_calculation": ["Our DFT code, revPBE+D3 DFPT Γ-point phonons with their ground state (8 atoms, 150 k-points): 8 s on 16 vCPUs (AMD EPYC)."]}}